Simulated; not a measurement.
{"formula": "C9H10N2O4S", "space_group": "P2_1", "property": "spin–orbit splittings at the band edges", "method": {"name": "r²SCAN with spin–orbit coupling", "program": "dft", "known_error": "In our tests on 11 semiconductors with no atom heavier than tellurium, r²SCAN's split-off energies were typically 5% under the measured ones (in Carrier and Wei, arXiv:cond-mat/0403409), while its gaps are usually too narrow, and its spin splittings have had only one test against measurement (Sakano et al., arXiv:1205.3005)."}, "notes": ["The bands, and so the gap, were made self-consistent with spin–orbit coupling, with no atom moved.", "Coordinates of k are in the reciprocal axes of the conventional cell.", "The remaining notes are on the crystal's structure and ground state.", "In a crystal of molecules, the gap in r²SCAN+rVV10 was typically 35 to 45% narrower than by G₀W₀ in our tests."], "values": {"r²SCAN_gap_without_the_coupling_eV": 3.85, "r²SCAN_gap_with_the_coupling_eV": 3.85, "valence_top_at": "zone-boundary point k = (0, 0.5, 0.5)", "conduction_bottom_at": "zone-boundary point k = (0.5, 0, 0)", "valence_spin_splitting_meV": 0, "conduction_spin_splitting_meV": 0, "conduction_spin_splitting_coefficient_α_eV_Å": "under 0.05"}, "structure": {"cell": {"a": 8.744, "b": 4.709, "c": 11.812, "beta": 91.22}, "sites": [["C", "2a", 0.037, -0.0046, 0.3766], ["C", "2a", 0.1049, 0.6678, 0.6579], ["C", "2a", 0.1627, 0.4903, 0.0475], ["C", "2a", 0.1743, 0.5, 0.8315], ["C", "2a", 0.2214, 0.5832, 0.9475], ["C", "2a", 0.2296, 0.6291, 0.1428], ["C", "2a", 0.2578, 0.5046, 0.6487], ["C", "2a", 0.3381, 0.8236, 0.1133], ["C", "2a", 0.3721, 0.693, 0.5902], ["H", "2a", 0.0749, 0.3291, 0.0523], ["H", "2a", 0.1046, 0.8697, 0.6133], ["H", "2a", 0.1007, 0.3107, 0.8321], ["H", "2a", 0.158, 0.3654, 0.3943], ["H", "2a", 0.197, 0.5894, 0.2291], ["H", "2a", 0.2619, 0.0467, 0.4134], ["H", "2a", 0.2424, 0.3087, 0.6002], ["H", "2a", 0.4088, 0.955, 0.1678], ["H", "2a", 0.4592, 0.8356, 0.7406], ["H", "2a", 0.4643, 0.4894, 0.3822], ["O", "2a", 0.0337, 0.7339, 0.3825], ["O", "2a", 0.0979, 0.7301, 0.7759], ["O", "2a", 0.3038, 0.4472, 0.7625], ["O", "2a", 0.3674, 0.7108, 0.4852], ["N", "2a", 0.1636, 0.1501, 0.3923], ["N", "2a", 0.4669, 0.8443, 0.6556], ["S", "2a", 0.3581, 0.8415, 0.9697]], "relaxed_in": "r²SCAN+rVV10", "starting_structure": "a measured one from the Crystallography Open Database"}, "ground_state": {"method": "r²SCAN+rVV10", "program": "dft", "energy_above_hull_meV_per_atom": 226, "magnetic_order": "none"}, "notes_on_the_results": {"notes": ["Without the coupling, neither edge is a threefold level that lies clear of the other bands, so no split-off energy is given.", "Spins at the valence edge: the band's two branches lie within 1 meV of each other. At the zone-boundary point k = (0, 0.5, 0.5) the level is fourfold, or nearly, so no one linear coefficient describes it. In the directions that were tried, a step of 0.004 Å⁻¹ parts the two levels nearest the gap as an α of up to 0.12 eV Å would, which doesn't count.", "Spins at the conduction edge: the band's two branches lie within 1 meV of each other. Near the zone-boundary point k = (0.5, 0, 0) they have no splitting that is linear in k, or one with a coefficient under 0.05 eV Å.", "The remaining notes are on the crystal's structure and ground state.", "Its volume ends 6% smaller than in the measured structure from which it began. The calculation leaves out thermal and zero-point expansion."]}, "run_times": {"this_property": ["r²SCAN single point, 2 runs (52 atoms): 13 s (24 k-points) and 15 s (96 k-points) on 16 vCPUs.", "r²SCAN single point with band energies, 2 runs (52 atoms, 24 k-points): 10 s (bands at 21 k-points) and 55 s (bands at 73 k-points) on 16 vCPUs.", "r²SCAN+SOC single point with band energies (52 atoms, 24 k-points, with a search for the band edges over many further k-points): 3.1 min on 16 vCPUs (Intel Xeon).", "Together these used 74 vCPU-minutes."]}}